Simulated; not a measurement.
{"formula": "Cs2CO3", "space_group": "P2_1/c", "property": "relaxed structure and ground state", "method": {"name": "PBEsol", "program": "VASP 6.6.1", "in_general": "The crystal is relaxed with density functional theory in VASP, a plane-wave PAW code, using PBEsol, a GGA functional, with spin. DFT starts from a learned potential's guess (PET-MAD or PET-OMat) where that lies near the starting structure, and from the starting structure too where the guess goes far. A few collinear magnetic orders are tried wherever a moment survives, and the relaxation keeps the starting symmetry unless such an order lowers it. All this is at 0 K, for perfectly ordered crystals, without zero-point energy, spin–orbit coupling, a Hubbard U or long-range dispersion forces. VASP gives the energies, forces and stresses, and our own optimiser moves the atoms and the cell, with the stress corrected for the finite cutoff."}, "values": {"volume_Å3_per_atom": 20.9, "density_g_per_cm3": 4.31, "formation_energy_eV_per_atom": -1.814, "band_gap_eV": 3.42, "least_direct_gap_eV": 3.42, "magnetic_order": "none"}, "structure": {"cell": {"a": 6.113, "b": 10.293, "c": 8.022, "beta": 96.27}, "sites": [["Cs", "4e", 0.2401, 0.215, 0.4803], ["Cs", "4e", 0.2582, 0.5836, 0.3279], ["C", "4e", 0.2512, 0.581, 0.734], ["O", "4e", 0.085, 0.6309, 0.7987], ["O", "4e", 0.2433, 0.0389, 0.1819], ["O", "4e", 0.4255, 0.6503, 0.7177]], "relaxed_in": "PBEsol", "starting_structure": "a calculated one from the Materials Project", "before_relaxation": {"space_group": "P2_1/c", "cell": {"a": 6.166, "b": 10.399, "c": 7.989, "beta": 97.02}, "sites": [["Cs", "4e", 0.2385, 0.2163, 0.4773], ["Cs", "4e", 0.2582, 0.5834, 0.3183], ["C", "4e", 0.2542, 0.5803, 0.7367], ["O", "4e", 0.0982, 0.6262, 0.8141], ["O", "4e", 0.2415, 0.0364, 0.1774], ["O", "4e", 0.4234, 0.6504, 0.7154]]}}, "notes_on_the_results": {"notes": ["Relaxed Cs₂CO₃: space group P2_1/c, 24 atoms in the primitive cell, 20.90 Å³ per atom, 4.31 g/cm³", "Neighbours: Cs1 has 6 O at 2.93 to 3.24 Å [CsO₆ octahedron, uneven bonds, angles 78 to 116°; 1 more O at 3.92 Å]. Cs2 has 8 O at 3.09 to 3.26 Å and 1 C at 3.26 Å [3 more C at 3.53 Å]. C has 3 O at 1.30 Å and 1 Cs at 3.26 Å. O1 has 1 C at 1.30 Å and 4 Cs at 2.93 to 3.24 Å. O2 has 1 C at 1.30 Å and 5 Cs (2 at 3.00, 2 at 3.09 and 1 at 3.12 Å). O3 has 1 C at 1.30 Å and 5 Cs at 3.05 to 3.26 Å. The shortest Cs–Cs distance is 3.88 Å.", "DFT ends in this structure from the starting structure. From a learned potential's guess it ends with 4 of the 24 atoms over 0.15 Å from their places here, by up to 0.19 Å for O. That is 8 meV higher for all 24 atoms together.", "Formation energy: −1.814 eV per atom, from bcc Cs (space group Im-3m), graphite (space group P6_3/mmc) and O₂ molecules.", "Magnetism: no moments survive from a start with parallel spins.", "Band gap (PBEsol): 3.42 eV, direct, at Γ."]}, "run_times": {"this_calculation": ["The learned potential PET-MAD, first guess at the structure, which DFT may not use (24 atoms): 13 s on 4 vCPUs (Intel Xeon).", "VASP, PBEsol single point, 4 runs (24 atoms): from 52 s (12 k-points, spin-polarised, light settings) to 3.0 min (40 k-points) on 32 vCPUs (AMD EPYC), summing to 7.3 min.", "The learned potential PET-OMat, finite-difference Hessian to precondition DFT's relaxation, 3 runs (24 atoms): 9 to 15 s each on 4 vCPUs, summing to 33 s.", "VASP, PBEsol relaxation, 3 runs (24 atoms): from 2.5 min (12 k-points, 5 steps) to 2.6 min (8 k-points, 4 steps) on 32 vCPUs, summing to 7.7 min.", "VASP, PBEsol single point with band energies (24 atoms, 24 k-points, bands at 80 k-points): 5.3 min on 32 vCPUs (AMD EPYC).", "Together these used 11 vCPU-hours."]}}